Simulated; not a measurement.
{"formula": "BaAgSF", "space_group": "P4/nmm", "property": "shifts of the vibrations at Γ with pressure", "method": {"name": "harmonic modes at Γ, from force constants by perturbation theory in r²SCAN, in cells with 2% less and more volume, with the shape and atoms relaxed", "program": "The DFT code, with our own scripts for the modes and their slopes", "known_error": "In our tests on 14 insulators without moments, half of 62 measured slopes, all under 10 cm⁻¹ per GPa, were met within 0.4, and nine in ten within 1.1."}, "notes": ["A Grüneisen parameter is −d ln ν/d ln V, and a slope is that times the frequency over the bulk modulus, both at zero pressure and 0 K.", "Under 50 cm⁻¹ neither a Grüneisen parameter nor a slope counts as a value, since a small error in the forces can change them much.", "In our tests, two codes' Grüneisen parameters differed by up to 0.15 for lines above 170 cm⁻¹, and mostly by up to 0.4 for those from 90 to 150, and none under 90 was compared. For a line near 90 cm⁻¹ that pressure softens fast, they were −5.9 and −4.4.", "Polar modes are taken at their transverse frequencies.", "The remaining notes are on the crystal's structure and ground state.", "r²SCAN puts Cu's and Ag's filled d levels too high, so such a compound's gap is typically 0.6 to 1.1 eV too narrow, and can close."], "structure": {"origin_choice": 2, "cell": {"a": 4.245, "c": 9.37}, "sites": [["Ag", "2a", 0.75, 0.25, 0], ["Ba", "2c", 0.25, 0.25, 0.3339], ["S", "2c", 0.25, 0.25, 0.8239], ["F", "2b", 0.75, 0.25, 0.5]], "relaxed_in": "r²SCAN", "starting_structure": "a calculated one from the Materials Project"}, "values": {"highest_mode_slope_cm-1_per_GPa": 5.6, "highest_mode_gruneisen_parameter": 1.1, "least_gruneisen_parameter_of_modes_from_50_cm-1": 1.1, "modes": [{"frequency_cm-1": 44, "symmetry": "Eu", "allowed_in": "infrared", "gruneisen_parameter": null, "slope_cm-1_per_GPa": null, "kinetic_energy_and_motion": "Ag 62%, Ba 32%"}, {"frequency_cm-1": 63, "symmetry": "B1g", "allowed_in": "Raman", "gruneisen_parameter": 3.1, "slope_cm-1_per_GPa": 3.4, "kinetic_energy_and_motion": "Ag 100%"}, {"frequency_cm-1": 73, "symmetry": "Eg", "allowed_in": "Raman", "gruneisen_parameter": 1.9, "slope_cm-1_per_GPa": 2.4, "kinetic_energy_and_motion": "Ag 62%, Ba 27%"}, {"frequency_cm-1": 85, "symmetry": "Eg", "allowed_in": "Raman", "gruneisen_parameter": 2.0, "slope_cm-1_per_GPa": 3.0, "kinetic_energy_and_motion": "Ba 70%, Ag 29%"}, {"frequency_cm-1": 86, "symmetry": "A2u", "allowed_in": "infrared", "gruneisen_parameter": 2.0, "slope_cm-1_per_GPa": 3.1, "kinetic_energy_and_motion": "Ag 49%, Ba 44%"}, {"frequency_cm-1": 127, "symmetry": "Eu", "allowed_in": "infrared", "gruneisen_parameter": 4.2, "slope_cm-1_per_GPa": 9.2, "kinetic_energy_and_motion": "S 87%; stretches Ag–S"}, {"frequency_cm-1": 135, "symmetry": "A1g", "allowed_in": "Raman", "gruneisen_parameter": 1.2, "slope_cm-1_per_GPa": 2.8, "kinetic_energy_and_motion": "Ba 95%"}, {"frequency_cm-1": 156, "symmetry": "A2u", "allowed_in": "infrared", "gruneisen_parameter": 2.4, "slope_cm-1_per_GPa": 6.6, "kinetic_energy_and_motion": "S 69%; stretches Ag–S"}, {"frequency_cm-1": 187, "symmetry": "Eg", "allowed_in": "Raman", "gruneisen_parameter": 2.39, "slope_cm-1_per_GPa": 7.8, "kinetic_energy_and_motion": "S 88%; stretches Ag–S"}, {"frequency_cm-1": 205, "symmetry": "Eu", "allowed_in": "infrared", "gruneisen_parameter": 1.75, "slope_cm-1_per_GPa": 6.2, "kinetic_energy_and_motion": "F 89%; stretches Ba–F"}, {"frequency_cm-1": 211, "symmetry": "B1g", "allowed_in": "Raman", "gruneisen_parameter": 1.73, "slope_cm-1_per_GPa": 6.3, "kinetic_energy_and_motion": "F 100%; stretches Ba–F"}, {"frequency_cm-1": 242, "symmetry": "A1g", "allowed_in": "Raman", "gruneisen_parameter": 1.12, "slope_cm-1_per_GPa": 4.7, "kinetic_energy_and_motion": "S 95%; stretches Ag–S"}, {"frequency_cm-1": 261, "symmetry": "Eg", "allowed_in": "Raman", "gruneisen_parameter": 1.25, "slope_cm-1_per_GPa": 5.7, "kinetic_energy_and_motion": "F 98%; stretches Ba–F"}, {"frequency_cm-1": 293, "symmetry": "A2u", "allowed_in": "infrared", "gruneisen_parameter": 1.1, "slope_cm-1_per_GPa": 5.6, "kinetic_energy_and_motion": "F 78%, S 15%; stretches Ba–F"}], "bulk_modulus_GPa": 58, "percent_change_of_axes_for_1_percent_of_volume": {"a": 0.27, "c": 0.45}}, "ground_state": {"method": "r²SCAN", "program": "dft", "energy_above_hull_meV_per_atom": 0, "magnetic_order": "none"}, "notes_on_the_results": {"notes": ["A separate calculation of its harmonic spectrum, by frozen waves, found no imaginary mode at its own wavevectors."]}, "run_times": {"this_property": ["r²SCAN relaxation in a fixed cell, 7 runs (8 atoms, 216 k-points): from 13 s (2 steps) to 21 s (3 steps) on 4 vCPUs (AMD EPYC), summing to 1.9 min.", "r²SCAN DFPT Γ-point phonons with their ground state, 3 runs (8 atoms, 100 k-points): 12 to 21 s each on 16 vCPUs (AMD EPYC), summing to 49 s.", "Together these used 21 vCPU-minutes."]}}